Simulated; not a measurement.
{"formula": "CaPd3P", "space_group": "P4/nmm", "property": "Bader charges", "method": {"name": "r²SCAN, with Bader's analysis of the density", "program": "our DFT code", "known_error": "In our tests on over 100 crystals, our DFT code's and VASP's mean charges of an element differed by 0.01 e in the median, and by about 0.3 e at most, in perchlorates, where our DFT code's match a calculation with all the electrons."}, "notes": ["Sites are numbered by element in the order of the structure's list, and are given only where an element's atoms differ by 0.05 e or more.", "A Bader charge is not an oxidation state: in a salt it's usually smaller, and in an alloy it also counts how the atoms share the space.", "Our own script averages the atoms' charges, and gives any maximum of the density on a bond between two like atoms of a non-metal or metalloid to those atoms.", "Electrons between the atoms, as in an electride, count as an atom's unless the density has a maximum there."], "structure": {"origin_choice": 2, "cell": {"a": 5.737, "c": 5.349}, "sites": [["Ca", "2a", 0.75, 0.25, 0], ["Pd", "2c", 0.25, 0.25, 0.1471], ["Pd", "4e", 0, 0, 0.5], ["P", "2c", 0.25, 0.25, 0.7273]], "relaxed_in": "r²SCAN", "starting_structure": "a calculated one, made by putting other elements into a structure from the Materials Project or the Crystallography Open Database and relaxing it with the learned potential PET-OMat"}, "values": {"mean_charges_e": {"Ca": 1.46, "Pd": -0.37, "P": -0.33}, "charges_of_unlike_sites_e": {"Pd1": -0.57, "Pd2": -0.28}, "mean_basin_volumes_Å3": {"Ca": 13.2, "Pd": 19.5, "P": 16.4}}, "ground_state": {"method": "r²SCAN", "program": "our DFT code", "energy_above_hull_meV_per_atom": 0, "magnetic_order": "none"}, "run_times": {"this_property": ["Our DFT code, r²SCAN single point with Bader charges (10 atoms, 490 k-points): 25 s on 4 vCPUs (AMD EPYC)."]}}